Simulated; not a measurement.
{"series": "Na adatoms on metals' bcc (211) faces", "what_changes": "the substrate's metal", "about": "These values are gathered from the members' own records, and the series may have further members that aren't given here. A pair of members is compared in the methods that have both. The methods disagree on it if two put it in opposite orders, each by more than any stated margin, and it's otherwise too close to tell if one is within that margin. Signs are counted likewise. A percentage is null where the mean size is within the margin. Agreement between methods doesn't show that they're right.", "quantities": [{"quantity": "barrier for hopping, in the easiest direction, in eV", "methods_and_checks": ["Plane-wave PAW in the DFT code. Sites and paths were searched on a learned potential that was corrected to each member's first method, and were converged in every semilocal one, while any hybrid's values are single points. A barrier for hopping is the highest saddle on the lowest route that was found from the adatom's lowest site to a copy of it, less that site's energy. On flat faces, mostly of metals, r²SCAN+rVV10's barriers have a median error of 26% against 87 measurements, which misses our mark of 20%."], "members": [{"member": "Mo(211)", "note": "Its own record lists a doubt.", "r²SCAN+rVV10": 0.049, "PBEsol": 0.055, "RPBE": 0.052}, {"member": "W(211)", "note": "Its own record lists a doubt.", "PBEsol": 0.067, "r²SCAN+rVV10": 0.05, "RPBE": 0.064}], "agreement": {"margin": 0.02, "all methods": {"on_each_member's_sign": {"agree": 2, "disagree": 0}, "on_each_pair's_order": {"agree": 0, "disagree": 0, "too_close_to_tell": 1}}, "PBEsol against r²SCAN+rVV10": {"on_each_member's_sign": {"agree": 2, "disagree": 0}, "on_each_pair's_order": {"agree": 0, "disagree": 0, "too_close_to_tell": 1}, "mean_difference": 0.0115, "mean_absolute_difference_as_percent_of_the_mean_size": 23.2, "mean_absolute_difference_in_changes_between_members_as_percent_of_their_mean_size": null}, "RPBE against r²SCAN+rVV10": {"on_each_member's_sign": {"agree": 2, "disagree": 0}, "on_each_pair's_order": {"agree": 0, "disagree": 0, "too_close_to_tell": 1}, "mean_difference": 0.0085, "mean_absolute_difference_as_percent_of_the_mean_size": 17.2, "mean_absolute_difference_in_changes_between_members_as_percent_of_their_mean_size": null}}}, {"quantity": "barrier for hopping, in any other direction, in eV", "methods_and_checks": ["Plane-wave PAW in the DFT code. Sites and paths were searched on a learned potential that was corrected to each member's first method, and were converged in every semilocal one, while any hybrid's values are single points. A barrier for hopping is the highest saddle on the lowest route that was found from the adatom's lowest site to a copy of it, less that site's energy. On flat faces, mostly of metals, r²SCAN+rVV10's barriers have a median error of 26% against 87 measurements, which misses our mark of 20%."], "members": [{"member": "Mo(211)", "note": "Its own record lists a doubt.", "r²SCAN+rVV10": 0.53, "PBEsol": 0.526, "RPBE": 0.487}, {"member": "W(211)", "note": "Its own record lists a doubt.", "PBEsol": 0.501, "r²SCAN+rVV10": 0.494, "RPBE": 0.46}], "agreement": {"margin": 0.02, "all methods": {"on_each_member's_sign": {"agree": 2, "disagree": 0}, "on_each_pair's_order": {"agree": 1, "disagree": 0}}, "PBEsol against r²SCAN+rVV10": {"on_each_member's_sign": {"agree": 2, "disagree": 0}, "on_each_pair's_order": {"agree": 1, "disagree": 0}, "mean_difference": 0.0015, "mean_absolute_difference_as_percent_of_the_mean_size": 1.1, "mean_absolute_difference_in_changes_between_members_as_percent_of_their_mean_size": 30.6}, "RPBE against r²SCAN+rVV10": {"on_each_member's_sign": {"agree": 2, "disagree": 0}, "on_each_pair's_order": {"agree": 1, "disagree": 0}, "mean_difference": -0.0385, "mean_absolute_difference_as_percent_of_the_mean_size": 7.5, "mean_absolute_difference_in_changes_between_members_as_percent_of_their_mean_size": 25.0}}}, {"quantity": "adsorption energy, in eV", "methods_and_checks": ["Plane-wave PAW in the DFT code. Sites and paths were searched on a learned potential that was corrected to each member's first method, and were converged in every semilocal one, while any hybrid's values are single points. An adsorption energy is from the clean slab and the free atom, and is negative where the atom binds. Against 26 measured adsorption energies of metal atoms, nearly all on metals, r²SCAN+rVV10's median error is 26% (0.53 eV; always guessing the measured median gives 15%), and it binds too strongly in 21. That misses our mark of 10%."], "members": [{"member": "Mo(211)", "note": "Its own record lists a doubt.", "r²SCAN+rVV10": -2.154, "PBEsol": -2.108, "RPBE": -1.769}, {"member": "W(211)", "note": "Its own record lists a doubt.", "PBEsol": -2.244, "r²SCAN+rVV10": -2.326, "RPBE": -1.92}], "agreement": {"margin": 0.02, "all methods": {"on_each_member's_sign": {"agree": 2, "disagree": 0}, "on_each_pair's_order": {"agree": 1, "disagree": 0}}, "PBEsol against r²SCAN+rVV10": {"on_each_member's_sign": {"agree": 2, "disagree": 0}, "on_each_pair's_order": {"agree": 1, "disagree": 0}, "mean_difference": 0.064, "mean_absolute_difference_as_percent_of_the_mean_size": 2.9, "mean_absolute_difference_in_changes_between_members_as_percent_of_their_mean_size": 20.9}, "RPBE against r²SCAN+rVV10": {"on_each_member's_sign": {"agree": 2, "disagree": 0}, "on_each_pair's_order": {"agree": 1, "disagree": 0}, "mean_difference": 0.396, "mean_absolute_difference_as_percent_of_the_mean_size": 17.7, "mean_absolute_difference_in_changes_between_members_as_percent_of_their_mean_size": 12.2}}}]}